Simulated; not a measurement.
{"material": "amorphous C₃₉B₃₇N₂₄ at 2.550 g/cm³", "family": "covalent amorphous films", "design": {"base": "C", "second": "B", "second_percent": 37, "third": "N", "third_percent": 24, "fourth": null, "fourth_percent": 0, "packing": 75}, "nominal_atomic_percent": {"B": 37.0, "C": 39.0, "N": 24.0}, "method": "One cell of this glass, which learned potentials quenched from the melt and DFT then relaxed. One cell's values scatter about the glass's. Springs hindered gas molecules from forming while it was hot, and where there is Si they also hinder any O from bonding to C or H. The density is an input. So fast a quench leaves far more dangling bonds than a real film has, and the composition may really crystallise or unmix. VASP then calculated the cells in r²SCAN+rVV10 at one k-point, without spin. A cell counts as relaxed if no force is over 0.15 eV/Å. A learned potential proposes how the ions follow a strain or a field, and directions in which it slides are pinned. That can leave one cell's modulus a fifth too high. The moduli are Voigt's averages, an upper bound. Neighbours are counted within 0.4 Å of the sum of their covalent radii but not across four-membered rings, and their means are over the atoms other than hydrogen. The mean bond length averages each kind of bond's median, and leaves out bonds to hydrogen. The formation energy is from the elements' crystals and molecules, whose runs had their own cutoff and k-meshes, with no correction. The electrons' responses are plain r²SCAN's. The spectrum is of independent electrons on a finer mesh, with the empty bands raised by HSE06's shift. The index is at 633 nm, from ε∞ in a finite field, with that spectrum's dispersion. A defect's absorption can pull a cell's index below √ε∞.", "check_against_measurements": {"summary": "Against measurements on deposited films, at their measured densities, this method's mean error, and its root-mean-square error in a change, were: Young's modulus 15% high and 31% (9 cases, and 4 with no value); index 31% high and 76% (10 cases, and 7 with no value); dielectric constant κ 4% low and 23% (13 cases, and 1 with no value). Over amorphous materials of all sorts, they were 1% high and 2% for 50 bond lengths, and 1% high and 13% for 53 coordination numbers. The index did no better than predicting no change. No formation energy or thermal conductivity was compared.", "properties": {"Young's modulus": {"bar": "missed, with an error in a change of 31%, against a bar of 22% and 143% for predicting no change", "least_change_taken_as_resolved": "37%"}, "dielectric constant κ": {"bar": "missed, with an error in a change of 23%, against a bar of 15% and 40% for predicting no change", "least_change_taken_as_resolved": "27%"}, "mean bond length": {"bar": "missed, with an error in a change of 2.7% among films, against a bar of 2% and 22% for predicting no change", "least_change_taken_as_resolved": "4%"}, "mean coordination number": {"bar": "missed, with an error in a change of 13% (15% among films), against a bar of 10% and 69% for predicting no change", "least_change_taken_as_resolved": "17%"}}, "failed": {"refractive index": "an error in a change of 76%, against a bar of 3.5% and 18% for predicting no change"}}, "atoms_in_the_cell": {"B": 36, "C": 38, "N": 24}, "density_g_per_cm3": 2.55, "youngs_modulus_gpa": 327.889, "mean_coordination": 3.306, "mean_bond_length_angstrom": 1.514, "formation_energy_ev_per_atom": -0.215, "pressure_gpa": -2.155, "bulk_modulus_gpa": 219.519, "shear_modulus_gpa": 131.045, "failures": [], "structure_from_the_learned_potential": {"cubic_cell_side_angstrom": 9.164, "positions_angstrom": {"B": [[8.052, 7.121, 8.066], [0.227, 9.01, 0.364], [8.35, 1.883, 8.641], [3.545, 6.192, 0.424], [4.146, 3.331, 3.636], [2.293, 4.982, 3.42], [4.432, 3.403, 6.239], [7.637, 4.749, 5.175], [5.888, 5.257, 8.743], [9.044, 1.807, 4.548], [4.267, 0.555, 7.707], [3.737, 8.647, 5.39], [5.076, 7.529, 1.218], [9.113, 4.277, 0.415], [2.714, 8.382, 0.279], [5.446, 7.981, 7.742], [2.999, 1.702, 0.269], [3.456, 0.768, 3.259], [7.592, 0.517, 1.923], [8.395, 0.04, 7.082], [1.048, 6.532, 0.492], [2.795, 7.404, 3.407], [4.976, 2.496, 1.794], [6.519, 3.979, 3.025], [0.743, 0.037, 3.032], [7.613, 3.832, 7.62], [7.838, 8.68, 4.262], [9.113, 4.12, 3.579], [6.686, 0.785, 6.438], [1.804, 2.471, 3.271], [7.032, 2.694, 0.785], [3.792, 3.954, 0.251], [5.784, 5.263, 4.927], [4.707, 5.83, 3.164], [5.426, 8.307, 3.231], [6.71, 9.142, 8.903]], "C": [[3.634, 0.914, 6.218], [6.677, 7.317, 5.847], [3.116, 4.144, 6.386], [3.372, 5.519, 6.259], [2.097, 1.067, 6.272], [8.912, 2.359, 6.075], [5.414, 7.096, 6.506], [8.078, 1.548, 7.082], [1.013, 5.969, 6.64], [0.393, 8.319, 6.68], [0.393, 6.647, 3.524], [8.021, 6.968, 3.703], [2.323, 4.356, 0.247], [7.234, 6.65, 2.408], [1.331, 2.249, 6.293], [8.563, 3.917, 6.327], [2.613, 7.837, 6.088], [6.609, 0.241, 3.213], [4.794, 5.844, 6.108], [0.098, 6.974, 7.03], [5.819, 1.477, 5.288], [7.261, 8.584, 5.739], [5.958, 7.708, 0.035], [5.714, 6.922, 2.543], [4.626, 1.878, 3.19], [1.795, 3.64, 6.393], [6.252, 4.353, 7.572], [7.701, 6.263, 1.168], [4.58, 1.986, 5.866], [7.18, 6.256, 4.938], [6.91, 6.488, 9.07], [2.337, 6.464, 6.302], [0.744, 4.566, 6.512], [5.839, 1.32, 3.932], [1.501, 2.174, 0.196], [5.56, 4.501, 6.318], [1.622, 8.812, 6.294], [3.901, 8.514, 3.756]], "N": [[2.755, 3.606, 3.373], [7.686, 4.184, 3.78], [8.08, 8.586, 8.447], [9.03, 5.694, 0.819], [0.846, 5.32, 3.517], [6.257, 3.248, 1.808], [8.922, 0.043, 1.785], [2.205, 5.68, 0.287], [0.517, 1.362, 9.101], [4.086, 2.617, 0.655], [4.556, 5.185, 0.182], [1.241, 3.582, 0.319], [1.291, 7.647, 3.33], [7.159, 1.255, 0.538], [2.075, 1.074, 2.98], [9.038, 0.46, 4.156], [3.265, 6.039, 3.313], [1.319, 7.961, 0.31], [3.353, 0.429, 8.885], [5.222, 4.489, 3.653], [8.053, 3.381, 9.078], [0.463, 2.815, 3.597], [5.756, 0.322, 7.674], [3.648, 7.497, 0.933]]}}, "structure_relaxed_by_dft": {"cubic_cell_side_angstrom": 9.164, "positions_angstrom": {"B": [[8.052, 7.122, 8.084], [0.226, 9.022, 0.397], [8.317, 1.894, 8.68], [3.55, 6.208, 0.431], [4.148, 3.28, 3.689], [2.305, 4.955, 3.44], [4.436, 3.413, 6.277], [7.614, 4.713, 5.202], [5.902, 5.274, 8.753], [9.023, 1.784, 4.555], [4.273, 0.606, 7.664], [3.657, 8.71, 5.315], [5.083, 7.511, 1.211], [9.11, 4.302, 0.425], [2.726, 8.404, 0.263], [5.494, 7.983, 7.751], [3.004, 1.723, 0.26], [3.444, 0.76, 3.231], [7.581, 0.524, 1.927], [8.5, 0.087, 7.211], [1.046, 6.562, 0.506], [2.8, 7.381, 3.379], [4.973, 2.489, 1.786], [6.518, 3.961, 3.038], [0.739, 0.031, 3.036], [7.635, 3.881, 7.626], [7.832, 8.65, 4.217], [9.111, 4.094, 3.604], [6.701, 0.739, 6.403], [1.801, 2.449, 3.265], [6.971, 2.761, 0.742], [3.818, 3.971, 0.207], [5.798, 5.206, 4.959], [4.722, 5.809, 3.158], [5.403, 8.296, 3.218], [6.708, 0.003, 8.909]], "C": [[3.639, 0.919, 6.197], [6.694, 7.271, 5.833], [3.119, 4.149, 6.472], [3.378, 5.522, 6.294], [2.102, 1.079, 6.248], [8.923, 2.352, 6.074], [5.485, 7.061, 6.532], [8.128, 1.531, 7.097], [1.003, 5.977, 6.631], [0.382, 8.329, 6.658], [0.4, 6.62, 3.519], [8.018, 6.954, 3.702], [2.312, 4.386, 0.191], [7.237, 6.656, 2.408], [1.336, 2.257, 6.292], [8.553, 3.906, 6.33], [2.617, 7.846, 6.075], [6.584, 0.221, 3.187], [4.811, 5.848, 6.124], [0.077, 6.99, 7.004], [5.817, 1.487, 5.261], [7.185, 8.581, 5.652], [5.97, 7.716, 0.029], [5.71, 6.904, 2.536], [4.621, 1.845, 3.155], [1.79, 3.649, 6.42], [6.274, 4.326, 7.634], [7.701, 6.272, 1.178], [4.586, 2.03, 5.835], [7.196, 6.229, 4.923], [6.915, 6.491, 9.072], [2.335, 6.47, 6.298], [0.734, 4.57, 6.516], [5.832, 1.31, 3.911], [1.495, 2.194, 0.197], [5.579, 4.47, 6.354], [1.623, 8.828, 6.265], [3.879, 8.503, 3.739]], "N": [[2.758, 3.582, 3.384], [7.682, 4.163, 3.781], [8.099, 8.585, 8.493], [9.032, 5.719, 0.825], [0.852, 5.296, 3.544], [6.223, 3.285, 1.792], [8.912, 0.058, 1.801], [2.201, 5.703, 0.259], [0.504, 1.387, 9.144], [4.085, 2.64, 0.634], [4.564, 5.205, 0.187], [1.243, 3.61, 0.304], [1.291, 7.618, 3.313], [7.15, 1.291, 0.533], [2.058, 1.047, 2.946], [9.03, 0.421, 4.178], [3.277, 6.018, 3.299], [1.325, 7.983, 0.316], [3.357, 0.458, 8.852], [5.224, 4.474, 3.684], [8.062, 3.408, 9.104], [0.465, 2.787, 3.618], [5.761, 0.324, 7.656], [3.658, 7.514, 0.928]]}}, "run_times": ["melt and quenches on learned NEPs in LAMMPS, and an anneal on PET-MAD-S 1.6, 6 runs (98 to 102 atoms): 2,907 to 8,451 s each on 4 vCPUs (AMD EPYC, Intel Xeon).", "r²SCAN+rVV10 relaxation in VASP, 5 runs (98 to 102 atoms): 489 to 882 s each on 16 vCPUs (AMD EPYC).", "r²SCAN response to a field in VASP (98 atoms): 1,289 s on 16 vCPUs (AMD EPYC).", "r²SCAN+rVV10 force constants in VASP (98 atoms): 905 s on 16 vCPUs (AMD EPYC).", "r²SCAN+rVV10 elastic constants in VASP, 5 runs (98 to 102 atoms): 480 to 1,002 s each on 16 vCPUs (AMD EPYC, Intel Xeon).", "HSE06 levels in VASP, 3 runs (98 to 102 atoms): 56 to 70 s each on 16 vCPUs (AMD EPYC).", "r²SCAN optical spectrum in VASP, 3 runs (98 to 102 atoms): 173 to 295 s each on 16 vCPUs (AMD EPYC, Intel Xeon).", "r²SCAN response to a field in VASP, with no result, 2 runs: 41 to 3,750 s each on 16 vCPUs (AMD EPYC)."]}